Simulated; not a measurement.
{"formula": "BaNb2O6", "space_group": "Pbam", "property": "lattice thermal conductivity", "of": {"temperature_K": 300}, "method": {"name": "the phonons' Boltzmann equation with three-phonon, four-phonon and isotope scattering, and wave-like tunnelling between branches, on forces from r²SCAN", "program": "The DFT code, phono3py 4.13 and FourPhonon 1.3, with our own scripts for the force constants", "known_error": "In our test of r²SCAN near 300 K on 44 crystals that are bonded in three dimensions, it lay typically 13% above single crystals' measured values and 50% above polycrystals', and one in ten was off by a factor of 2."}, "notes": ["The conductivity is a mean over directions, for the perfect lattice as it is at 0 K, whether or not that survives to this temperature.", "The force constants were fitted to the forces in 78 randomly displaced supercells, with Born charges found by perturbation theory with r²SCAN.", "The strongest bonds set the cubic forces' share, which says little of a loosely held atom.", "The carriers' medians are weighted by the heat that each mode carries, and that of the free path needn't be the product of the other two. These medians follow whichever modes still carry the heat, so more scattering can raise them.", "The carriers' speed along a direction is only its part that way, and the figures that name no direction are of the mean.", "Branches are counted from the lowest at each wavevector.", "The phonons' mesh has 385 wavevectors, and a listed mode's share of the heat is that of all its equivalent wavevectors together. The modes nearest Γ also stand for the longer waves that the mesh misses, so their shares, and those of the lowest frequencies, depend on the mesh.", "Tunnelling between branches is in the conductivity, and is left out of the shares of the heat and of the medians. Tunnelling isn't calculated again for any figure in grains, with one isotope or without four-phonon scattering.", "The grains' walls are taken to scatter every phonon.", "Wavevectors q are in the reciprocal axes of the conventional cell.", "The remaining notes are on the crystal's structure and ground state.", "A measured crystal that otherwise matches it is reported with a distortion to a lower symmetry, which the calculated one lacks.", "In a wide-gap oxide of Ti, V, Nb, Ta, Mo or W, the gap in r²SCAN is typically 0 to 15% below the measured edge of absorption, by our tests."], "values": {"conductivity_W_per_m_K": 3.6, "conductivity_by_axis_W_per_m_K": {"a": 2.3, "b": 1.8, "c": 6.8}, "isotopically_pure_conductivity_W_per_m_K": 3.6, "conductivity_in_100_nm_grains_W_per_m_K": 3.2, "lattice_thermal_diffusivity_mm2_per_s": 1.6, "isochoric_heat_capacity_MJ_per_m3_K": 2.32, "heat_carriers": {"median_free_path_nm": 5.3, "median_speed_km_per_s": 3.0, "median_lifetime_ps": 1.1, "percent_of_heat_capacity_that_carries_half_the_heat": 3.2}, "heat_carriers_along_the_best_direction": {"median_speed_km_per_s": 3.8, "median_lifetime_ps": 0.83, "percent_of_heat_capacity_that_carries_half_the_heat": 2.3}, "heat_carriers_along_the_worst_direction": {"median_speed_km_per_s": 1.8, "median_lifetime_ps": 3.1, "percent_of_heat_capacity_that_carries_half_the_heat": 0.58}, "frequency_below_which_heat_is_carried_cm-1": {"50%": 113, "90%": 345}, "percent_of_heat_by_frequency_cm-1": {"0 to 50": 29, "50 to 100": 12, "100 to 150": 26, "150 to 200": 10, "200 to 250": 5, "250 to 300": 5, "300 to 350": 4, "350 to 400": 3, "400 to 450": 2, "over 450": 5}, "percent_of_heat_by_branch": {"1": 14, "2": 12, "3": 7, "4": 3, "5": 2, "6": 2, "7 to 54": 60}, "modes_that_carry_the_most_heat": [{"branch": 2, "at": "q = (1/7, 0, 0)", "equivalent_wavevectors": 2, "frequency_cm-1": 29, "speed_km_per_s": 3.5, "lifetime_ps": 29, "percent_of_heat": 2.2}, {"branch": 1, "at": "q = (1/7, 0, 0)", "equivalent_wavevectors": 2, "frequency_cm-1": 24, "speed_km_per_s": 2.9, "lifetime_ps": 42, "percent_of_heat": 2.2}, {"branch": 1, "at": "q = (0, 1/5, 0)", "equivalent_wavevectors": 2, "frequency_cm-1": 19, "speed_km_per_s": 3.0, "lifetime_ps": 46, "percent_of_heat": 2.0}, {"branch": 2, "at": "q = (0, 1/5, 1/11)", "equivalent_wavevectors": 4, "frequency_cm-1": 35, "speed_km_per_s": 3.5, "lifetime_ps": 16, "percent_of_heat": 1.9}, {"branch": 3, "at": "q = (1/7, 0, 0)", "equivalent_wavevectors": 2, "frequency_cm-1": 45, "speed_km_per_s": 5.5, "lifetime_ps": 10, "percent_of_heat": 1.9}, {"branch": 2, "at": "q = (0, 1/5, 0)", "equivalent_wavevectors": 2, "frequency_cm-1": 20, "speed_km_per_s": 2.9, "lifetime_ps": 44, "percent_of_heat": 1.8}, {"branch": 1, "at": "q = (0, 0, 1/11)", "equivalent_wavevectors": 2, "frequency_cm-1": 25, "speed_km_per_s": 2.8, "lifetime_ps": 34, "percent_of_heat": 1.7}, {"branch": 2, "at": "q = (0, 0, 1/11)", "equivalent_wavevectors": 2, "frequency_cm-1": 29, "speed_km_per_s": 3.8, "lifetime_ps": 19, "percent_of_heat": 1.6}], "heat_capacity_weighted_anharmonic_linewidth_percent_of_frequency": 3.9, "cubic_forces_at_classical_thermal_displacements_percent_of_harmonic": 14, "four_phonon_percent_of_heat_carrying_phonons_scattering": 8, "tunnelling_percent_of_conductivity": 17}, "structure": {"cell": {"a": 6.13, "b": 10.47, "c": 3.897}, "sites": [["Ba", "2a", 0, 0, 0], ["Nb", "4h", 0.0447, 0.3483, 0.5], ["O", "4g", 0.0925, 0.3483, 0], ["O", "4h", 0.1136, 0.8048, 0.5], ["O", "4h", 0.1955, 0.5397, 0.5]], "relaxed_in": "r²SCAN", "starting_structure": "a measured one from the Crystallography Open Database"}, "ground_state": {"method": "r²SCAN", "program": "dft", "energy_above_hull_meV_per_atom": 0, "magnetic_order": "none"}, "notes_on_the_results": {"notes": ["The conductivity would be 10% higher without four-phonon scattering, and 7% lower in the relaxation-time approximation.", "Our own correction for the longest sound waves, which phono3py's mesh samples poorly, gives 8% of the conductivity.", "A separate calculation of its harmonic spectrum, by frozen waves, found no imaginary mode at its own wavevectors.", "The remaining notes are on the crystal's structure and ground state.", "The crystal's relaxation began in space group P2_1/c with 18 atoms in the primitive cell, and ended within 0.03 Å of the higher symmetry of space group Pbam."]}, "run_times": {"this_property": ["Drawing of randomly displaced supercells: 1 s on 4 vCPUs (AMD EPYC).", "r²SCAN single point, 66 runs: from 7 s (54 atoms, 2×2×2 k-mesh) to 48 s (90 atoms, 4 k-points) on 16 vCPUs, summing to 23 min.", "r²SCAN single point, 16 runs: from 16 s (54 atoms, 4 k-points) to 44 s (90 atoms, 2 k-points) on 4 vCPUs, summing to 7.2 min.", "r²SCAN DFPT permittivity and Born charges with their ground state (18 atoms, 36 k-points, 360-point k-mesh for the field's response in a reduced basis): 4.6 min on 16 vCPUs (AMD EPYC).", "phono3py and FourPhonon, phonon Boltzmann transport with three-phonon scattering and randomly sampled four-phonon processes, after a fit of force constants to given forces (18 atoms, 385 three-phonon q-points): 2.9 min on 16 vCPUs (AMD EPYC).", "Together these used 8.6 vCPU-hours."]}}